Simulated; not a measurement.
{"formula": "Bi12NiO20", "space_group": "I23", "property": "surface energy and work function", "of": {"face": "(1 1 0)", "termination": "half a plane of Bi, with 3 O at 0.80 Å beneath it as cut"}, "method": {"name": "r²SCAN on a slab", "program": "dft"}, "notes": ["The cut leaves half of one plane on each side, and a face that ends in a whole plane can have very different values.", "The cut breaks 13.7 Bi–O (2.08 to 2.60 Å) bonds per nm², for the two new faces together.", "The slab is bare and stoichiometric. A learned potential (PET-OMat) chose its cut and starting positions, from which r²SCAN relaxed it, with its middle held.", "The values leave out spin–orbit coupling.", "The remaining notes are on the crystal's structure and ground state.", "Without a U, r²SCAN can turn an insulating oxide or halide with moments into a metal.", "r²SCAN can give a metal moments that are too large, or that the real one lacks, and can choose the wrong order."], "caution": "Some of these results are doubtful; see the notes after them.", "values": {"surface_energy_J_per_m2": null, "work_function_eV": null}, "structure": {"cell": {"a": 10.177}, "sites": [["Bi", "24f", 0.0159, 0.1763, 0.3179], ["Ni", "2a", 0, 0, 0], ["O", "8c", 0.1957, 0.1957, 0.1957], ["O", "8c", 0.3971, 0.3971, 0.3971], ["O", "24f", 0.0122, 0.3672, 0.7485]], "relaxed_in": "r²SCAN", "starting_structure": "a calculated one from the Alexandria database", "slab": {"atoms": 66, "thickness_A": 14.4, "surface_cell": {"a": 8.81, "b": 8.81, "gamma": 109.6}}}, "ground_state": {"method": "r²SCAN", "program": "dft", "energy_above_hull_meV_per_atom": 27, "magnetic_order": "ferromagnetic", "kind_of_order_is_decided_in_this_method": false}, "notes_on_the_results": {"notes": ["More than 3.5 Å below the face, neighbouring atoms move 0.9 Å against each other as the slab relaxes, so it may no longer be a piece of this crystal. So its figures are unreliable, and none is given as a value.", "In r²SCAN+U (U = 2.4 eV on Ni) the crystal has a gap of 0.07 eV. Here it's relaxed and cut without the U, which our slabs keep only for closed shells, or for magnets with a clear gap. The slab's d or f electrons may still have settled in other orbitals than the crystal's, which isn't checked directly.", "The remaining notes are on the crystal's structure and ground state.", "The magnetic order is undecided, since the lowest states are too close to rank with confidence.", "A distortion to a lower symmetry strains the crystal by up to 0.2% and shifts atoms by up to 0.04 Å, which is averaged out in the structure that is given.", "The ground state's Fermi level lies about 0.2 eV below a gap of about 1.1 eV, with 1 hole between them for every 33 atoms."], "on_the_method": {"known_error": "None applies, since it gives no value."}}, "run_times": {"this_property": ["The learned potential PET-OMat, first guess at the structure, which DFT may not use (33 atoms): 16 s on 4 vCPUs (AMD EPYC).", "The learned potential PET-OMat, screening and relaxations of candidate slabs, 7 runs: from 10 s (at most 96 atoms) to 4.3 min (at most 145 atoms, 6 faces) on 16 vCPUs, summing to 13 min.", "r²SCAN relaxation in a fixed cell (132 atoms, 16 k-points, spin-polarised, cell with vacuum, 10 steps): 13 min on 32 vCPUs (Intel Xeon).", "r²SCAN relaxation in a fixed cell, 4 runs (spin-polarised, cell with vacuum): from 7.5 min (66 atoms, 25 k-points, 7 steps) to 52 min (99 atoms, 16 k-points, 25 steps) on 16 vCPUs (Intel Xeon), summing to 87 min.", "r²SCAN single point, 2 runs (spin-polarised): 15 min (33 atoms, 756 k-points) and 16 min (132 atoms, 36 k-points, cell with vacuum) on 32 vCPUs (Intel Xeon).", "r²SCAN single point, 6 runs (spin-polarised): from 5.9 min (33 atoms, 441 k-points) to 19 min (99 atoms, 36 k-points, cell with vacuum) on 16 vCPUs (Intel Xeon), summing to 70 min.", "r²SCAN single point with band energies (132 atoms, 36 k-points, bands at 10 k-points, spin-polarised, cell with vacuum): 15 min on 32 vCPUs (Intel Xeon).", "r²SCAN single point with band energies (66 atoms, 49 k-points, bands at 13 k-points, spin-polarised, cell with vacuum): 9.6 min on 16 vCPUs (Intel Xeon).", "Together these used 80 vCPU-hours.", "These runs were for 5 cuts of its faces together."]}}